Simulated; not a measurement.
{"formula": "C3H5N5", "space_group": "P2_1/c", "property": "electric field gradients and quadrupole couplings", "method": {"name": "r²SCAN+rVV10", "program": "dft", "known_error": "In our tests on 74 crystals, 83 quadrupole couplings of various elements lay typically 10% from the measured ones, and within 25% four times in five, though small ones can be far off."}, "notes": ["The gradients are for atoms at rest. Vzz is the tensor's principal value of largest size. A coupling is the size of eQVzz/h, for the isotope's tabulated quadrupole moment Q (Stone, IAEA, INDC(NDS)-0833, 2021). A site's number counts its element's sites in the structure's order.", "Our tests had no ²H, and no ¹⁴N in a molecule. Where water or a CH₃, NH₃ or NH₄ group turns, a measured coupling is an average, and can be far smaller.", "The remaining notes are on the crystal's structure and ground state.", "In a crystal of molecules, the gap in r²SCAN+rVV10 was typically 35 to 45% narrower than by G₀W₀ in our tests."], "structure": {"cell": {"a": 9.838, "b": 3.546, "c": 12.776, "beta": 100.03}, "sites": [["C", "4e", 0.1295, 0.209, 0.1299], ["C", "4e", 0.2969, 0.1748, 0.028], ["C", "4e", 0.3364, 0.547, 0.6958], ["H", "4e", 0.037, 0.7619, 0.7943], ["H", "4e", 0.0598, 0.5604, 0.9219], ["H", "4e", 0.2708, 0.171, 0.3724], ["H", "4e", 0.4055, 0.6772, 0.7619], ["H", "4e", 0.4344, 0.1448, 0.9244], ["N", "4e", 0.0027, 0.1867, 0.641], ["N", "4e", 0.1694, 0.2141, 0.5372], ["N", "4e", 0.2109, 0.0377, 0.2134], ["N", "4e", 0.3383, 0.2286, 0.9355], ["N", "4e", 0.3873, 0.0102, 0.1078]], "relaxed_in": "r²SCAN+rVV10", "starting_structure": "a measured one from the Crystallography Open Database"}, "values": {"sites": {"C1": {"Vzz_1e21_V_per_m2": 2.94, "asymmetry": 0.06}, "C2": {"Vzz_1e21_V_per_m2": 2.94, "asymmetry": 0.09}, "C3": {"Vzz_1e21_V_per_m2": 3.73, "asymmetry": 0.49}, "H1": {"Vzz_1e21_V_per_m2": 3.61, "asymmetry": 0.13, "isotope": "2H", "quadrupole_coupling_size_MHz": 0.249, "highest_NQR_line_MHz": 0.195}, "H2": {"Vzz_1e21_V_per_m2": 2.83, "asymmetry": 0.22, "isotope": "2H", "quadrupole_coupling_size_MHz": 0.196, "highest_NQR_line_MHz": 0.158}, "H3": {"Vzz_1e21_V_per_m2": 3.3, "asymmetry": 0.18, "isotope": "2H", "quadrupole_coupling_size_MHz": 0.228, "highest_NQR_line_MHz": 0.181}, "H4": {"Vzz_1e21_V_per_m2": 2.64, "asymmetry": 0.07, "isotope": "2H", "quadrupole_coupling_size_MHz": 0.183, "highest_NQR_line_MHz": 0.14}, "H5": {"Vzz_1e21_V_per_m2": 2.9, "asymmetry": 0.21, "isotope": "2H", "quadrupole_coupling_size_MHz": 0.201, "highest_NQR_line_MHz": 0.161}, "N1": {"Vzz_1e21_V_per_m2": -6.98, "asymmetry": 0.38, "Vzz_axis": "at 89° to the line to its nearest atom, an H", "isotope": "14N", "quadrupole_coupling_size_MHz": 3.45, "highest_NQR_line_MHz": 2.91}, "N2": {"Vzz_1e21_V_per_m2": -6.03, "asymmetry": 0.8, "Vzz_axis": "at 58° to its shortest bond (to C)", "isotope": "14N", "quadrupole_coupling_size_MHz": 2.98, "highest_NQR_line_MHz": 2.83}, "N3": {"Vzz_1e21_V_per_m2": -6.33, "asymmetry": 0.5, "Vzz_axis": "at 54° to its shortest bond (to C)", "isotope": "14N", "quadrupole_coupling_size_MHz": 3.13, "highest_NQR_line_MHz": 2.74}, "N4": {"Vzz_1e21_V_per_m2": -6.67, "asymmetry": 0.38, "Vzz_axis": "at 89° to the line to its nearest atom, an H", "isotope": "14N", "quadrupole_coupling_size_MHz": 3.3, "highest_NQR_line_MHz": 2.79}, "N5": {"Vzz_1e21_V_per_m2": -6.29, "asymmetry": 0.49, "Vzz_axis": "at 54° to its shortest bond (to C)", "isotope": "14N", "quadrupole_coupling_size_MHz": 3.11, "highest_NQR_line_MHz": 2.71}}}, "ground_state": {"method": "r²SCAN+rVV10", "program": "dft", "energy_above_hull_meV_per_atom": 47, "magnetic_order": "none"}, "notes_on_the_results": {"notes": ["By Löwdin's projections, N1's p orbital along the axis of Vzz holds 1.65 electrons, and the two across it 1.29 each on average; N3's p orbital along the axis of Vzz holds 1.57 electrons, and the two across it 1.22 each on average; N4's p orbital along the axis of Vzz holds 1.64 electrons, and the two across it 1.29 each on average. These counts move charge from anions to cations, so they compare only between sites with like neighbours, and to about 0.03 electron. In our tests such counts followed large changes of a gradient, but not always those of about 10%.", "The remaining notes are on the crystal's structure and ground state.", "Its volume ends 6% smaller than in the measured structure from which it began. The calculation leaves out thermal and zero-point expansion."]}, "run_times": {"this_property": ["r²SCAN+rVV10 single point with electric field gradients (52 atoms, 96 k-points): 14 s on 16 vCPUs (Intel Xeon).", "r²SCAN+rVV10 single point (52 atoms, 96 k-points): 13 s on 16 vCPUs (AMD EPYC).", "Together these used 7.2 vCPU-minutes."]}}